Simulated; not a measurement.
{"material": "amorphous Si₉₀Ti₁₀ oxide", "family": "silicate glasses and oxynitrides", "design": {"base": "Si", "second": "Ti", "second_percent": 10, "third": null, "third_percent": 0, "fourth": null, "fourth_percent": 0, "nitrogen": 0}, "nominal_atomic_percent": {"O": 66.67, "Si": 30.0, "Ti": 3.33}, "method": "One cell of this glass, which learned potentials quenched from the melt and DFT then relaxed. One cell's values scatter about the glass's. Springs kept the hot anions from pairing. So fast a quench leaves more disorder than a real glass has, and the composition may really crystallise or unmix. VASP then calculated the cells in r²SCAN+rVV10 at one k-point, without spin. A cell counts as relaxed if no force is over 0.15 eV/Å. A learned potential proposes how the ions follow a strain or a field, and directions in which it slides are pinned. That can leave one cell's modulus a fifth too high. The moduli are Voigt's averages, an upper bound. Neighbours are counted within 1.32 times the cation's usual distance to its three nearest anions, and their means are over the cations. The mean bond length averages each kind of bond's median. The formation energy is from the elements' crystals and molecules, whose runs had their own cutoff and k-meshes, with no correction. The electrons' responses are plain r²SCAN's. The spectrum is of independent electrons on a finer mesh, with the empty bands raised by HSE06's shift. Tauc's line is fitted where α is 30,000 to 100,000 per cm, and no gap is given where it ends well below the cells' lowest transitions. The index is at 633 nm, from ε∞ in a finite field, with that spectrum's dispersion.", "check_against_measurements": {"summary": "Against measurements on dense films and bulk glasses of oxides and oxynitrides, this method's mean error, and its root-mean-square error in a change, were: density 1% low and 5% (45 cases); Young's modulus 18% low and 21% (29 cases); index 1% high and 3% (34 cases); dielectric constant κ 3% low and 37% (76 cases); Tauc gap 13% low and 23% (31 cases, and 1 with no value). Over amorphous materials of all sorts, they were 1% high and 2% for 50 bond lengths, and 1% high and 13% for 53 coordination numbers. No formation energy or thermal conductivity was compared.", "properties": {"density": {"bar": "met", "least_change_taken_as_resolved": "12%"}, "Young's modulus": {"bar": "missed, with an error in a change of 21% (23% among films), against a bar of 11% and 64% for predicting no change", "least_change_taken_as_resolved": "26%"}, "refractive index": {"bar": "missed, with an error in a change of 4.1% among films, against a bar of 3.5% and 19% for predicting no change", "least_change_taken_as_resolved": "7%"}, "dielectric constant κ": {"bar": "missed, with an error in a change of 37% (45% among films), against a bar of 15% and 90% for predicting no change", "least_change_taken_as_resolved": "57%"}, "Tauc gap": {"bar": "missed, with an error in a change of 23%, against a bar of 9% and 39% for predicting no change", "least_change_taken_as_resolved": "26%"}, "mean bond length": {"bar": "missed, with an error in a change of 2.7% among films, against a bar of 2% and 22% for predicting no change", "least_change_taken_as_resolved": "4%"}, "mean coordination number": {"bar": "missed, with an error in a change of 13% (15% among films), against a bar of 10% and 69% for predicting no change", "least_change_taken_as_resolved": "17%"}}}, "atoms_in_the_cell": {"O": 66, "Si": 30, "Ti": 3}, "density_g_per_cm3": 2.368, "youngs_modulus_gpa": 69.604, "mean_coordination": 4.061, "mean_bond_length_angstrom": 1.645, "formation_energy_ev_per_atom": -2.977, "static_dielectric_constant": 4.279, "refractive_index": 1.527, "tauc_gap_ev": 4.755, "bulk_modulus_gpa": 33.704, "shear_modulus_gpa": 30.111, "electronic_dielectric_constant": 2.298, "hse06_gap_between_levels_at_gamma_ev": 5.304, "failures": [], "structure_from_the_learned_potential": {"cubic_cell_side_angstrom": 11.374, "positions_angstrom": {"O": [[5.832, 11.119, 6.306], [7.509, 3.356, 5.478], [10.67, 9.204, 1.36], [10.476, 7.678, 10.513], [1.457, 3.349, 5.373], [6.11, 3.541, 0.407], [8.768, 5.855, 9.37], [1.086, 1.682, 3.452], [9.006, 6.398, 0.769], [10.87, 0.423, 1.839], [2.267, 6.551, 11.277], [6.992, 5.427, 1.843], [11.218, 4.31, 7.905], [8.416, 5.717, 6.467], [8.808, 8.719, 8.504], [8.784, 9.615, 10.96], [0.279, 2.95, 1.297], [2.369, 8.607, 1.512], [8.92, 5.316, 3.429], [1.509, 5.703, 6.363], [9.834, 8.619, 6.022], [4.799, 0.17, 8.73], [7.668, 3.836, 8.107], [5.836, 2.157, 7.26], [4.422, 1.725, 1.185], [9.945, 10.084, 3.726], [1.796, 10.915, 8.39], [4.764, 7.669, 8.891], [4.202, 10.957, 11.162], [3.576, 10.758, 2.37], [9.186, 3.851, 1.213], [6.616, 10.149, 9.695], [6.975, 7.771, 10.303], [10.825, 5.071, 10.986], [0.128, 9.028, 8.104], [2.975, 8.945, 4.251], [6.069, 5.349, 4.462], [4.368, 7.014, 3.541], [10.03, 11.096, 6.211], [4.571, 4.849, 2.172], [1.973, 0.887, 0.998], [8.364, 1.507, 6.986], [10.546, 6.762, 7.466], [1.211, 6.367, 8.9], [4.381, 8.22, 11.308], [6.416, 6.146, 7.873], [10.454, 2.627, 10.403], [5.533, 9.116, 4.625], [3.4, 3.921, 7.075], [1.881, 2.101, 8.383], [1.186, 0.812, 6.027], [3.537, 0.918, 6.742], [10.489, 2.121, 5.316], [3.436, 4.825, 4.595], [1.646, 3.997, 9.967], [4.381, 7.383, 6.218], [4.354, 2.653, 10.01], [7.846, 10.053, 5.152], [6.461, 8.657, 7.029], [10.745, 1.584, 7.939], [3.573, 5.259, 9.358], [5.418, 5.921, 11.117], [11.296, 10.22, 10.358], [1.067, 10.153, 3.109], [2.093, 8.92, 10.137], [6.272, 1.098, 10.78]], "Si": [[7.321, 2.727, 6.967], [5.711, 4.975, 1.012], [5.044, 0.745, 7.258], [2.492, 4.477, 5.858], [6.436, 9.731, 5.802], [5.481, 11.207, 10.136], [2.536, 9.577, 2.814], [0.721, 1.99, 4.992], [2.761, 8.116, 0.021], [10.528, 3.6, 0.319], [10.327, 9.187, 11.162], [10.958, 10.308, 2.503], [4.287, 8.103, 4.715], [2.111, 5.601, 9.985], [10.144, 8.323, 7.585], [0.443, 5.799, 7.592], [0.728, 1.497, 1.877], [7.893, 5.446, 8.013], [5.288, 2.281, 11.288], [9.438, 9.966, 5.242], [7.814, 9.068, 9.79], [4.628, 5.435, 3.695], [5.483, 7.422, 7.458], [9.722, 6.244, 10.686], [3.531, 0.375, 1.082], [2.063, 0.787, 7.389], [8.582, 5.241, 1.837], [1.021, 9.765, 9.238], [5.396, 7.364, 10.379], [9.908, 1.269, 6.593]], "Ti": [[3.265, 3.533, 8.876], [7.795, 5.028, 4.891], [0.148, 2.864, 8.936]]}}, "structure_relaxed_by_dft": {"cubic_cell_side_angstrom": 11.271, "positions_angstrom": {"O": [[6.142, 11.097, 6.469], [7.624, 3.381, 5.462], [10.481, 9.204, 1.251], [10.399, 7.695, 10.328], [1.546, 3.216, 5.341], [6.14, 3.476, 0.577], [8.638, 5.905, 9.328], [1.076, 1.65, 3.385], [9.026, 6.453, 0.795], [10.716, 0.51, 1.736], [2.203, 6.38, 11.206], [6.996, 5.482, 1.855], [11.116, 4.147, 7.793], [8.23, 5.831, 6.467], [8.701, 8.635, 8.274], [8.71, 9.669, 10.662], [0.351, 2.989, 1.231], [2.168, 8.442, 1.502], [8.938, 5.379, 3.441], [1.466, 5.606, 6.263], [9.852, 8.477, 5.82], [4.72, 0.397, 8.674], [7.596, 3.88, 8.107], [5.791, 2.271, 7.135], [4.445, 1.604, 1.311], [9.692, 10.087, 3.594], [1.958, 10.669, 8.217], [4.59, 7.638, 8.907], [4.165, 10.826, 11.041], [3.47, 10.529, 2.349], [9.154, 3.897, 1.201], [6.507, 10.115, 9.421], [6.881, 7.798, 10.195], [10.762, 5.078, 10.82], [0.148, 8.914, 7.95], [2.682, 8.707, 4.222], [6.043, 5.275, 4.468], [4.496, 7.084, 3.6], [9.672, 10.935, 6.121], [4.555, 4.924, 2.16], [1.968, 0.861, 0.953], [8.352, 1.584, 7.104], [10.428, 6.634, 7.38], [1.186, 6.228, 8.8], [4.302, 8.064, 0.082], [6.208, 6.067, 7.902], [10.374, 2.604, 10.279], [5.077, 9.336, 4.863], [3.439, 3.897, 7.007], [1.994, 1.98, 8.248], [1.234, 0.665, 5.911], [3.632, 0.772, 6.511], [10.435, 2.032, 5.319], [3.395, 4.877, 4.534], [1.658, 3.848, 9.833], [4.157, 7.295, 6.248], [4.336, 2.671, 10.108], [7.651, 9.584, 5.0], [6.279, 8.522, 7.029], [10.773, 1.342, 7.881], [3.555, 5.172, 9.282], [5.461, 5.828, 10.98], [0.001, 10.198, 10.166], [0.93, 10.097, 3.056], [2.07, 8.732, 10.026], [6.268, 1.061, 10.757]], "Si": [[7.317, 2.789, 6.946], [5.73, 4.962, 1.036], [5.099, 0.809, 7.171], [2.504, 4.418, 5.797], [6.307, 9.633, 5.848], [5.428, 11.153, 10.018], [2.356, 9.415, 2.791], [0.756, 1.894, 4.942], [2.675, 7.948, 0.052], [10.466, 3.615, 0.271], [10.232, 9.213, 10.938], [10.746, 10.294, 2.405], [4.07, 8.086, 4.784], [2.075, 5.464, 9.89], [10.067, 8.21, 7.409], [0.414, 5.659, 7.499], [0.732, 1.518, 1.808], [7.736, 5.488, 8.006], [5.301, 2.232, 0.065], [9.242, 9.781, 5.099], [7.715, 9.047, 9.553], [4.627, 5.477, 3.69], [5.268, 7.328, 7.471], [9.662, 6.27, 10.579], [3.503, 0.297, 1.097], [2.174, 0.671, 7.238], [8.588, 5.294, 1.854], [1.078, 9.614, 9.078], [5.329, 7.312, 10.342], [9.819, 1.183, 6.583]], "Ti": [[3.337, 3.435, 8.803], [7.784, 5.067, 4.877], [0.214, 2.714, 8.827]]}}, "run_times": ["melt and quench on the learned potential PET-MAD-S 1.6, 4 runs (99 atoms): 2,893 to 7,351 s each on 4 vCPUs (AMD EPYC, Intel Xeon).", "r²SCAN+rVV10 relaxation in VASP, 6 runs (99 to 102 atoms): 250 to 621 s each on 16 vCPUs (AMD EPYC, Intel Xeon).", "r²SCAN response to a field in VASP, 4 runs (99 to 102 atoms): 896 to 1,639 s each on 16 vCPUs (AMD EPYC, Intel Xeon).", "r²SCAN response to a field in VASP (again, by damped steps, as the Born charges had missed their sum rule), 2 runs (99 atoms): 1,004 to 1,491 s each on 16 vCPUs (Intel Xeon).", "r²SCAN+rVV10 force constants in VASP, 4 runs (99 to 102 atoms): 470 to 742 s each on 16 vCPUs (AMD EPYC, Intel Xeon).", "r²SCAN+rVV10 elastic constants in VASP, 6 runs (99 to 102 atoms): 766 to 2,201 s each on 16 vCPUs (AMD EPYC, Intel Xeon).", "HSE06 levels in VASP, 4 runs (99 to 102 atoms): 141 to 294 s each on 16 vCPUs (AMD EPYC, Intel Xeon).", "r²SCAN optical spectrum in VASP, 4 runs (99 to 102 atoms): 630 to 977 s each on 16 vCPUs (AMD EPYC).", "melt and quench on the learned potential PET-MAD-S 1.6 (with VASP's single points, to correct its pressure), 2 runs (102 atoms): 5,487 to 5,518 s each on 4 vCPUs (AMD EPYC)."]}